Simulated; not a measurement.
{"formula": "RhPd7Cu4", "space_group": "P-1", "property": "relaxed structure and formation energy", "method": {"name": "r²SCAN", "program": "dft", "known_error": "On alloys and other crystals with few anions or none in our tests, it missed measured formation enthalpies by 0.05 eV per atom and volumes by 1.5% on average. Its competing phases and elements may have used any of our builds. Put on one zero, their energies agreed within 0.13 meV per atom in nine of ten, but about one magnetic run in fifty ended in another state."}, "notes": ["A learned potential took the relaxation's first steps, and DFT finished it. No distortion of lower symmetry was looked for, except any that an order of spins or orbitals brings, so the crystal may be unstable against one.", "The hull is built from a list of measured and predicted phases of these elements, in the same method. Most of those were relaxed by a learned potential and then loosely by DFT, which in a few left the potential's cell as it was.", "In our tests the cohesive energies of 22 transition metals missed by 0.4 eV per atom on average, and a compound carries its elements' errors in proportion.", "The states at the Fermi level are averaged over about 0.1 eV.", "A label such as Pd1 counts that element's sites, in the structure's order.", "The formation energy is relative to fcc Rh, fcc Pd (ferromagnetic in r²SCAN, unlike the real metal; the moments lower that metal by about 10 meV per Pd atom) and fcc Cu.", "Our list of phases has no other structure of this formula, so none was compared.", "The calculation leaves out spin–orbit coupling, which is strong on Rh, and can change or remove the moments, and with them the order and any gap.", "r²SCAN can give a metal moments that are too large, or that the real one lacks, and can choose the wrong order."], "values": {"formation_energy_eV_per_atom": -0.028, "energy_above_hull_meV_per_atom": 55, "cohesive_energy_eV_per_atom": 4.17, "band_gap_eV": 0.0, "states_at_fermi_level_per_eV_per_atom": 0.92, "unenhanced_sommerfeld_coefficient_mJ_per_K2_per_mol_of_atoms": 2.18, "density_g_per_cm3": 11.04, "volume_Å3_per_atom": 13.81, "magnetic_order": "ferromagnetic", "kind_of_order_is_decided_in_this_method": true, "net_moment_μB_per_formula_unit": 1.75, "dimensions_of_bonding": 3, "is_polar": false, "nearest_neighbours_Å": {"Pd–Cu": 2.61, "Rh–Pd": 2.68}, "neighbours": {"Rh": "10 Pd (2 at 2.68, 2 at 2.69 and 6 at 2.72 Å) and 2 Cu at 2.71 Å [cuboctahedron]", "Pd1": "4 Cu (2 at 2.68 and 2 at 2.70 Å), 2 Rh at 2.68 Å and 6 Pd (2 at 2.70, 2 at 2.71 and 2 at 2.73 Å) [cuboctahedron]", "Pd2 and Pd3": "6 Cu at 2.61 to 2.74 Å, 5 Pd at 2.64 to 2.75 Å and 1 Rh at 2.72 Å [cuboctahedron]", "Pd4": "3 Cu (1 at 2.65, 1 at 2.70 and 1 at 2.71 Å), 7 Pd at 2.68 to 2.75 Å and 2 Rh at 2.69 and 2.72 Å [cuboctahedron]", "Cu1": "9 Pd at 2.61 to 2.74 Å and 3 Cu (2 at 2.70 and 1 at 2.71 Å) [cuboctahedron]", "Cu2": "8 Pd at 2.62 to 2.72 Å, 3 Cu (2 at 2.70 and 1 at 2.71 Å) and 1 Rh at 2.71 Å [cuboctahedron]"}, "lowest_mixture_of_other_formulas": [{"formula": "PdCu", "space_group": "Pm-3m", "share_of_atoms": 0.667, "formation_energy_eV_per_atom": -0.124, "structure_is_from": "the Materials Project"}, {"formula": "Pd", "share_of_atoms": 0.25}, {"formula": "Rh", "share_of_atoms": 0.083}], "energy_above_that_mixture_meV_per_atom": 55}, "structure": {"cell": {"a": 4.698, "b": 5.357, "c": 7.085, "alpha": 78.8, "beta": 71.67, "gamma": 89.78}, "sites": [["Rh", "1a", 0, 0, 0], ["Pd", "1c", 0, 0.5, 0], ["Pd", "2i", 0.1695, 0.9171, 0.3399], ["Pd", "2i", 0.3284, 0.3354, 0.6596], ["Pd", "2i", 0.4982, 0.7503, 0.9978], ["Cu", "2i", 0.1662, 0.4161, 0.3343], ["Cu", "2i", 0.3335, 0.8325, 0.6666]], "relaxed_in": "r²SCAN", "before_relaxation": {"source": "a calculated one from the Alexandria database", "space_group": "P-1", "cell": {"a": 4.752, "b": 5.424, "c": 7.179, "alpha": 78.98, "beta": 71.36, "gamma": 89.92}, "sites": [["Rh", "1a", 0, 0, 0], ["Pd", "1c", 0, 0.5, 0], ["Pd", "2i", 0.1694, 0.9165, 0.34], ["Pd", "2i", 0.3293, 0.3353, 0.6605], ["Pd", "2i", 0.4984, 0.7509, 0.9974], ["Cu", "2i", 0.1656, 0.4161, 0.3348], ["Cu", "2i", 0.3336, 0.833, 0.6662]]}}, "run_times": {"relaxation_and_ground_state": ["The learned potential PET-MAD, first guess at the structure, which DFT may not use (12 atoms): 12 s on 4 vCPUs (AMD EPYC).", "r²SCAN single point (12 atoms, 72 k-points, spin-polarised): 55 s on 4 vCPUs (Intel Xeon).", "r²SCAN single point, 18 runs: from 19 s (12 atoms, 280 k-points, light settings) to 7.5 min (48 atoms, 96 k-points, spin-polarised, light settings) on 16 vCPUs (Intel Xeon), summing to 29 min.", "r²SCAN relaxation, 3 runs (spin-polarised, 4 steps): from 1.8 min (12 atoms, 240 k-points) to 5.2 min (24 atoms, 312 k-points) on 16 vCPUs (Intel Xeon), summing to 9.8 min.", "r²SCAN single point (24 atoms, 160 k-points, spin-polarised, light settings): 17 min on 16 vCPUs (Intel Xeon).", "r²SCAN single point with band energies, 2 runs (12 atoms, 624 k-points, bands at 290 k-points, spin-polarised): 1.9 to 2.1 min each on 16 vCPUs (Intel Xeon).", "Together these used 16 vCPU-hours."]}}